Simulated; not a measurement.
{"formula": "TlICl2", "space_group": "P6_3/mmc", "property": "effective masses", "method": {"name": "r²SCAN+rVV10 without spin–orbit coupling or phonons, as the bare bands' conductivity masses, averaged over each edge's carriers at 300 K", "program": "The DFT code and BoltzTraP2 26.3.1", "known_error": "In our tests against HSE06 with spin–orbit coupling, r²SCAN's mean masses were 8% off for the electrons of 12 semiconductors and 13% off for the holes of nine, which were mostly too light."}, "notes": ["A carrier's mass is the harmonic mean over directions.", "The distance to the next band is the least at one k-point, among the states within 0.1 eV of the edge.", "Spin–orbit coupling on its heavy atoms can change the masses markedly.", "The remaining notes are on the crystal's structure and ground state.", "The gap of a halide in r²SCAN+rVV10 is typically 25 to 35% too narrow, by our tests.", "With spin–orbit coupling a gap in r²SCAN+rVV10 is usually too narrow, so it needn't be nearer the real one than the gap without."], "caution": "Some of these results are doubtful; see the notes after them.", "structure": {"cell": {"a": 4.934, "c": 15.882}, "sites": [["Tl", "2a", 0, 0, 0], ["I", "2c", "1/3", "2/3", 0.25], ["Cl", "4f", "1/3", "2/3", 0.0883]], "relaxed_in": "r²SCAN+rVV10", "starting_structure": "a calculated one from the Alexandria database"}, "values": {"electron_mass_mₑ": 1.1, "electron_masses_by_direction_mₑ": {"in the ab plane": 2.2, "along c": 0.52}, "electron_density_of_states_mass_mₑ": 2.6, "effective_density_of_conduction_states_at_300_K_per_cm3": 1.1e+20, "conduction_bottom_at": "M", "distance_to_the_next_conduction_band_eV": 0.34, "hole_mass_mₑ": 2.3, "hole_masses_by_direction_mₑ": {"in the ab plane": 4.2, "along c": 1.2}, "hole_density_of_states_mass_mₑ": 4.4, "effective_density_of_valence_states_at_300_K_per_cm3": 2.3e+20, "valence_top_at": "K", "distance_to_the_next_valence_band_eV": 0.0}, "ground_state": {"method": "r²SCAN+rVV10", "program": "dft", "energy_above_hull_meV_per_atom": 121, "magnetic_order": "none"}, "notes_on_the_results": {"notes": ["With spin–orbit coupling the valence top is at Γ, so the holes' masses may differ from these.", "The remaining notes are on the crystal's structure and ground state.", "Another structure of this formula, one from Alexandria in space group Pnma, lies 57 meV per atom below the crystal."]}, "run_times": {"this_property": ["r²SCAN+rVV10 single point with band energies (8 atoms, 50 k-points, bands at 24 k-points): 17 s on 4 vCPUs (Intel Xeon).", "r²SCAN+rVV10 single point with band energies, 5 runs (8 atoms, 50 k-points): from 7 s (bands at 138 k-points) to 22 s (bands at 320 k-points) on 16 vCPUs, summing to 65 s.", "BoltzTraP2, band interpolation and Boltzmann transport (8 atoms, 6 bands, 621 irreducible k-points): 27 s on 4 vCPUs (Intel Xeon).", "Together these used 20 vCPU-minutes."]}}